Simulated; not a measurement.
{"formula": "La2Pt3Sb", "space_group": "Fmmm", "property": "Mössbauer parameters", "of": {"nucleus": "121Sb"}, "method": {"name": "r²SCAN", "program": "dft", "known_error": "In our tests its isomer shifts missed 16 measured ones by 0.5 mm/s on average, and its quadrupole couplings missed 83 measured ones of various elements, three of them Sb's, by 10% in the median."}, "notes": ["The parameters are for atoms at rest. Velocities are for the γ ray of 37.13 keV. The coupling is eQVzz, for the ground level's tabulated quadrupole moment Q of −543 mb (Stone, IAEA, INDC(NDS)-0833, 2021).", "The isomer shift is against InSb, from the density at the nucleus by a straight line that is fitted to the measured shifts of 16 sites. In our tests that line put InSb itself at +0.47 mm/s, and not at zero. How well it ranks similar crystals hasn't been tested.", "Spin–orbit coupling is left out, which can move the gradients at and beside Pt and Sb. In our tests it moved some heavy elements' by next to nothing, and Bi's in Bi₂Se₃ by over half."], "values": {"sites": {"Sb": {"isomer_shift_mm_per_s": 1.42, "quadrupole_coupling_mm_per_s": 6.28, "Vzz_1e21_V_per_m2": -14.3, "asymmetry": 0.06, "Vzz_axis": "along a"}}}, "structure": {"cell": {"a": 8.176, "b": 9.137, "c": 15.641}, "sites": [["La", "8f", 0.25, 0.25, 0.25], ["La", "8g", 0.2341, 0, 0], ["Pt", "8i", 0, 0, 0.1663], ["Pt", "16m", 0, 0.2484, 0.0833], ["Sb", "8i", 0, 0, 0.3352]], "relaxed_in": "r²SCAN", "starting_structure": "a calculated one from the Alexandria database"}, "ground_state": {"method": "r²SCAN", "program": "dft", "energy_above_hull_meV_per_atom": 83, "magnetic_order": "none"}, "notes_on_the_results": {"notes": ["By Löwdin's projections, Sb's valence shell holds 1.55 s and 3.67 p electrons, of which the p orbital along the axis of Vzz holds 1.34 electrons, and the two across it 1.17 each on average. These counts move charge from anions to cations, so they compare only between sites with like neighbours, and to about 0.03 electron. In our tests an imbalance of under 0.2 electron followed the gradient poorly. In a few test crystals an s electron was worth about −19 mm/s of shift, and a p electron +1."]}, "run_times": {"this_property": ["r²SCAN single point with electric field gradients (12 atoms, 720 k-points): 32 s on 16 vCPUs (Intel Xeon).", "r²SCAN single point with electric field gradients (12 atoms, 288 k-points): 58 s on 4 vCPUs (Intel Xeon).", "r²SCAN single point (12 atoms, 288 k-points): 89 s on 4 vCPUs (Intel Xeon).", "Together these used 18 vCPU-minutes."]}}